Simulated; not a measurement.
{"formula": "ZrCrAl", "space_group": "Amm2", "property": "magnetic ground state among collinear orders", "method": {"name": "r²SCAN", "program": "dft", "known_error": "On metals of V to Ni other than oxides and halides in our tests, it told rightly whether a magnet has a net moment or is an antiferromagnet in 82 of 96, made strong magnets' net moments 14% too large on average, and gave moments to 13 of 22 that have no magnetic order. Its competing phases and elements may have used any of our builds. Put on one zero, their energies agreed within 0.13 meV per atom in nine of ten, but about one magnetic run in fifty ended in another state."}, "notes": ["The moments are spins alone, and a site's is that within a sphere whose radius is about 0.4 of its atom's shortest bond.", "A label such as Zr1 counts that element's sites, in the structure's order.", "Moments that are too large can reverse the polarisation's sign, as they do in iron.", "r²SCAN puts the magnetic metals Cr, Fe and Co too low in energy beside many of their compounds, so one that has been made can seem unstable, most of all where that element is among its competing phases.", "In our tests r²SCAN made most magnetic metals' net moments too large, a few by over half. A weak moment can be several times too large, and even a large one may not be real.", "r²SCAN's large moments on Cr made several metals' volumes over 5% too large in our tests."], "caution": "Some of these results are doubtful; see the notes after them.", "values": {"magnetic_order": "ferrimagnetic", "kind_of_order_is_decided_in_this_method": true, "net_moment_μB_per_formula_unit": 1.01, "magnetisation_T": 0.22, "site_moments_μB": {"Zr1": -0.42, "Zr2": -0.4, "Cr1": -2.81, "Cr2": 3.07, "Cr3": 2.86}, "spin_polarisation_at_fermi_level_percent": -6, "list_of_orders": [{"order": "the ground state's order (spins opposed in all of the Cr1–Cr3 pairs at 2.53 Å, all at 2.74 Å, none of the Cr2–Cr3 pairs at 4.57 Å and all of the Cr1–Cr2 pairs at 5.26 Å)", "energy_meV_per_magnetic_atom": 0}, {"order": "spins opposed in all of the Cr1–Cr3 pairs at 2.53 Å, half at 2.74 Å, half of the Cr2–Cr3 pairs at 4.57 Å and none of the Cr1–Cr2 pairs at 5.26 Å", "energy_meV_per_magnetic_atom": 50}, {"order": "spins opposed in all of the Cr1–Cr3 pairs at 2.53 Å, all at 2.74 Å, half of the Cr2–Cr3 pairs at 4.57 Å and half of the Cr1–Cr2 pairs at 5.26 Å", "energy_meV_per_magnetic_atom": 65}]}, "structure": {"cell": {"a": 8.592, "b": 5.43, "c": 9.027}, "sites": [["Zr", "4c", 0.1797, 0, 0], ["Zr", "4c", 0.3099, 0, 0.3314], ["Cr", "2a", 0, 0, 0.498], ["Cr", "2b", 0.5, 0, 0.8333], ["Cr", "4d", 0, 0.2423, 0.2591], ["Al", "4c", 0.2459, 0, 0.6688], ["Al", "4e", 0.5, 0.2449, 0.0775]], "relaxed_in": "r²SCAN", "starting_structure": "a calculated one from the Alexandria database"}, "ground_state": {"method": "r²SCAN", "program": "dft", "energy_above_hull_meV_per_atom": 84}, "notes_on_the_results": {"notes": ["By their coarse meshes of k-points, the list's energies can be several meV off.", "The polarisation is averaged over about 0.1 eV, and is negative since it favours the minority spin.", "Spins are opposed in all of the Cr1–Cr3 pairs at 2.53 Å and in none of the Cr3–Cr3 pairs at 2.63 Å.", "This is the lowest state found from 18 collinear starts. The list's distances and energies, per Cr, are from rougher runs with fewer k-points, on the structure relaxed from parallel spins. Some spins of a parallel start turned over by themselves, so there is no relaxed parallel state to compare with. The list leaves out further states, from +75 up."]}}